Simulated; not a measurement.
{"formula": "TiCoBeGa", "space_group": "F-43m", "property": "effective masses", "method": {"name": "r²SCAN without spin–orbit coupling or phonons, as the bare bands' conductivity masses, averaged over each edge's carriers at 300 K", "program": "The DFT code and BoltzTraP2 26.3.1", "known_error": "We have no test on the edges of a gap that may lie between d levels, whose masses depend strongly on the functional."}, "notes": ["The distance to the next band is the least at one k-point, among the states within 0.1 eV of the edge.", "Spin–orbit coupling splits a degenerate valence top, and in our tests on nine cubic crystals made the holes' density-of-states mass 1.8 times lighter.", "The remaining notes are on the crystal's structure and ground state.", "r²SCAN puts the magnetic metals Cr, Fe and Co too low in energy beside many of their compounds, so one that has been made can seem unstable, most of all where that element is among its competing phases.", "In an intermetallic compound, boride, carbide or silicide of a transition metal, the gap in r²SCAN can be too wide as well as too narrow."], "values": {"electron_mass_mₑ": 2.2, "electron_density_of_states_mass_mₑ": 5.1, "effective_density_of_conduction_states_at_300_K_per_cm3": 2.9e+20, "conduction_bottom_at": "X", "distance_to_the_next_conduction_band_eV": 1.03, "hole_mass_mₑ": 1.1, "hole_density_of_states_mass_mₑ": 5.0, "effective_density_of_valence_states_at_300_K_per_cm3": 2.8e+20, "valence_top_at": "L", "distance_to_the_next_valence_band_eV": 0.0}, "structure": {"cell": {"a": 5.725}, "sites": [["Ti", "4a", 0, 0, 0], ["Co", "4c", 0.25, 0.25, 0.25], ["Be", "4d", 0.75, 0.75, 0.75], ["Ga", "4b", 0.5, 0.5, 0.5]], "relaxed_in": "r²SCAN", "starting_structure": "a calculated one from the Open Quantum Materials Database"}, "ground_state": {"method": "r²SCAN", "program": "dft", "energy_above_hull_meV_per_atom": 82, "magnetic_order": "none"}, "notes_on_the_results": {"notes": ["Two bands meet at the valence top, to within 5 meV."]}, "run_times": {"this_property": ["r²SCAN single point with band energies, 6 runs (4 atoms, 8×8×8 k-mesh): from 6 s (bands at 43 k-points) to 18 s (bands at 320 k-points) on 4 vCPUs (Intel Xeon), summing to 67 s.", "BoltzTraP2, band interpolation and Boltzmann transport (4 atoms, 3 bands, 525 irreducible k-points): 33 s on 4 vCPUs (AMD EPYC).", "Together these used 6.7 vCPU-minutes."]}}